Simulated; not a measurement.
{"formula": "Ge3Te2Se", "space_group": "C2/m", "property": "refractive index and optical absorption", "method": {"name": "r²SCAN with spin–orbit coupling, by independent particles, with the shift that would give HSE06's gap without the coupling, and without excitons, local fields or phonons", "program": "dft"}, "notes": ["Optical spectrum by independent particles, in the DFT code with r²SCAN and spin–orbit coupling, on the structure that r²SCAN+rVV10 relaxed, without excitons, local fields or phonons. Each transition is smeared by 0.1 eV, which limits how well an onset is placed.", "The remaining notes are on the crystal's structure and ground state.", "The ground state's two gaps alone don't show whether spin–orbit coupling has inverted the bands.", "With spin–orbit coupling a gap in r²SCAN+rVV10 is usually too narrow, unless the bands are inverted, so it needn't be nearer the real one than the gap without."], "caution": "Some of these results are doubtful; see the notes after them.", "values": {"refractive_index_at_589_nm": null, "onset_of_direct_absorption_at_1_per_μm_eV": null}, "structure": {"cell": {"a": 7.139, "b": 12.375, "c": 7.133, "beta": 109.54}, "sites": [["Ge", "4i", 0.2383, 0, 0.7408], ["Ge", "8j", 0.2489, 0.1714, 0.2613], ["Te", "2a", 0, 0, 0], ["Te", "2d", 0, 0.5, 0.5], ["Te", "4g", 0, 0.3373, 0], ["Se", "4h", 0, 0.1682, 0.5]], "relaxed_in": "r²SCAN+rVV10", "starting_structure": "a calculated one from the Alexandria database"}, "ground_state": {"method": "r²SCAN+rVV10", "program": "dft", "energy_above_hull_meV_per_atom": 73, "magnetic_order": "none"}, "notes_on_the_results": {"notes": ["Since the unshifted direct gap with the coupling is so narrow, none of the figures in these notes is given as a value.", "Every transition is moved up by 0.29 eV, which without the coupling would make the least direct gap 0.48 eV, as in HSE06. The coupling narrows r²SCAN's least direct gap by 0.12 eV, to 0.07 eV, which the shift makes 0.36 eV. It narrows r²SCAN's band gap by 0.12 eV, and the same change turns the 0.47 eV in HSE06 into 0.35 eV.", "Averaged over polarisations, absorption reaches 1 per μm (10⁴ cm⁻¹) at 0.36 eV, which is at the band gap of 0.35 eV, and 10 per μm at 0.36 eV. At 589 nm (2.10 eV) it is 173 per μm.", "Up to 7 eV, the mean ε₂, smoothed by 0.1 eV, has a peak of 102 at 1.8 eV.", "With the ions held, the mean permittivity is 164.80 in the static limit, for a long-wave index of 12.84 and a birefringence of 1.301. At 589 nm the mean refractive index is 4.74 (4.41 at 21° from a, 4.81 along b and 5.01 at 41° from c), with a birefringence of 0.602. That photon's energy lies above the direct gap, so the index there is the real part of a complex one, and can change fast with the wavelength. The mean index doesn't rise from 656 nm to 486, where it is 6.87 and 2.76, so it has no Abbe number.", "Sunlight (AM1.5G) offers 67.7 mA/cm² above the band gap of 0.35 eV, of which a film 500 nm thick on a mirror, with no reflection at its front, absorbs 67.6. With only the radiative loss of a perfect absorber with that gap, the film's efficiency would be 7.4%.", "Without the coupling, by the same functional and shift, absorption would reach 1 per μm at 0.48 eV, which is 0.01 eV above its band gap of 0.47 eV; at 589 nm the absorption would be 168 per μm and the index 4.91; the film's efficiency would be 13.4%.", "The shift exceeds the unshifted direct gap with the coupling, so the strength of the absorption near the edge is uncertain. With the coupling the unshifted direct gap is under 0.15 eV. In this sum one k-point at so narrow a gap stands for its whole cell of the mesh, or is missed, so the absorption near the edge and the permittivity can be out several times over.", "The remaining notes are on the crystal's structure and ground state.", "Another structure of this formula, one from OQMD in space group P3m1, lies 28 meV per atom below the crystal.", "In r²SCAN+rVV10, a gap as narrow as this crystal's is often half the real one, or less."], "on_the_method": {"known_error": "Our tests don't cover a spectrum that fails its checks."}}, "run_times": {"this_property": ["r²SCAN single point, 2 runs (12 atoms): 10 s (36 k-points) and 20 s (135 k-points) on 4 vCPUs (AMD EPYC).", "r²SCAN single point with band energies, 4 runs (12 atoms, 100 k-points): from 9 s (bands at 32 k-points) to 20 s (bands at 150 k-points) on 16 vCPUs (AMD EPYC), summing to 48 s.", "r²SCAN single point with band energies (12 atoms, 100 k-points, bands at 8 k-points): 16 s on 4 vCPUs (AMD EPYC).", "HSE06 single point with band energies, 2 runs (12 atoms, 4×4×4 k-mesh): 36 s (bands at 3 k-points) and 46 s (bands at 5 k-points) on 16 vCPUs (AMD EPYC).", "r²SCAN+SOC single point with band energies (12 atoms, 60 k-points, with a search for the band edges over many further k-points): 32 s on 16 vCPUs (AMD EPYC).", "r²SCAN+SOC ground state and band symmetries (12 atoms, 4×4×4 k-mesh): 77 s on 16 vCPUs (AMD EPYC).", "r²SCAN+SOC single point with independent-particle optics (12 atoms, 5×5×5 k-mesh, 10×10×10 k-mesh for the optics, 290 bands): 6.7 min on 16 vCPUs (AMD EPYC).", "r²SCAN single point with independent-particle optics (12 atoms, 5×5×5 k-mesh, 10×10×10 k-mesh for the optics, 145 bands): 51 s on 16 vCPUs (AMD EPYC).", "r²SCAN single point with independent-particle optics (12 atoms, 5×5×5 k-mesh, 145 bands, k·p interpolation between the k-points): 1.8 min on 4 vCPUs (AMD EPYC).", "Together these used 3.2 vCPU-hours."]}}